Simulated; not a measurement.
{"formula": "LaPdCu", "space_group": "P-6m2", "property": "surface energy and work function", "of": {"face": "(0 0 0 1)", "termination": "half a plane of La, with PdCu at 1.94 Å beneath it as cut"}, "method": {"name": "r²SCAN on a slab", "program": "dft", "known_error": "In our r²SCAN tests, work functions were 0.2 eV too low on average and up to 0.7 (37 faces of 16 crystals), and five elements' mean surface energies within 21% of measurement; compounds' are untested."}, "notes": ["The surface stress is rough: in our test on one face of a metal, it went from 0.8 to 1.9 N/m with the mesh and the thickness.", "The cut leaves half of one plane on each side, and a face that ends in a whole plane can have very different values.", "The cut breaks 18.0 La–Cu (3.19 Å), 18.0 La–Pd (3.19 Å) and 6.0 La–La (3.89 Å) bonds per nm², for the two new faces together.", "The slab is bare and stoichiometric. A learned potential (PET-OMat) chose its cut and starting positions, from which r²SCAN relaxed it. A reconstruction may have been missed, and no other thickness was tried."], "caution": "The crystal's structure or ground state is in some doubt; see the notes after the results.", "structure": {"cell": {"a": 4.389, "c": 3.887}, "sites": [["La", "1a", 0, 0, 0], ["Pd", "1d", "1/3", "2/3", 0.5], ["Cu", "1f", "2/3", "1/3", 0.5]], "relaxed_in": "r²SCAN", "starting_structure": "a calculated one from the Alexandria database", "slab": {"atoms": 24, "thickness_A": 15.5, "surface_cell": {"a": 4.39, "b": 7.6, "gamma": 90.0}}}, "values": {"surface_energy_J_per_m2": 1.3, "work_function_eV": 2.16, "tensile_surface_stress_averaged_over_directions_N_per_m": 0.6, "outer_atoms_move_out_from_slab_middle_A": {"La": -0.37}}, "ground_state": {"method": "r²SCAN", "program": "dft", "energy_above_hull_meV_per_atom": 23, "magnetic_order": "none"}, "notes_on_the_results": {"notes": ["Another cut of this face gives 1.22 J/m², as the mean of its two sides.", "The remaining notes are on the crystal's structure and ground state.", "Learned potentials relaxed some other structures of this formula and put them higher, and DFT didn't calculate them, so one may still be lower."]}, "run_times": {"this_property": ["The learned potential PET-OMat, first guess at the structure, which DFT may not use (3 atoms): 9 s on 4 vCPUs (AMD EPYC).", "The learned potential PET-OMat, screening and relaxations of candidate slabs, 3 runs (at most 112 atoms): from 18 s (1 face) to 3.3 min (12 faces) on 16 vCPUs, summing to 4.0 min.", "r²SCAN relaxation in a fixed cell, 5 runs (cell with vacuum): from 15 s (12 atoms, 81 k-points, 4 steps) to 3.1 min (24 atoms, 45 k-points, 4 steps) on 16 vCPUs, summing to 5.7 min.", "r²SCAN single point, 5 runs: from 17 s (6 atoms, 1,768 k-points) to 2.0 min (24 atoms, 104 k-points, cell with vacuum) on 16 vCPUs, summing to 5.1 min.", "r²SCAN single point, 5 runs: from 13 s (3 atoms, 2,873 k-points) to 3.3 min (3 atoms, 4,056 k-points) on 4 vCPUs (Intel Xeon), summing to 8.1 min.", "Together these used 4.5 vCPU-hours.", "These runs were for 5 cuts of its faces together."]}}